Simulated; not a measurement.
{"material": "amorphous SiO₂/largely crystalline HfO₂ with an oxide layer of Ra, at 3.6×10¹⁴ cations/cm²", "family": "thinner and thicker dipole layers between amorphous silica and largely crystalline hafnia", "design": {"dopant": "Ra", "codopant": null, "share": 50, "cations": 4}, "added_cations_1e14_per_cm2": {"Ra": 3.63}, "method": "Learned potentials made this structure. NEP89 quenched the two films, and PET-MAD relaxed them, and then, with every mass set to 25 u, melted the middle of the stack at 5000 K, held it at 3200 K for 4.5 ps, cooled it to 1400 K in 9 ps and then to 100 K, and relaxed it. r²SCAN at 500 eV (PAW, Γ point, dipole correction) then relaxed it for up to 12 steps, towards 0.12 eV/Å. Atoms tagged 0 stayed where the potentials put them, and those tagged 2 moved as one body. The undoped stacks' and crystalline oxides' values were calculated beforehand in the DFT code, with the same PAW files. A threshold shift is the vacuum step of a blank, which is the same stack with a layer of HfO₂, less this stack's. The blank's layer has as many cations as this one. What HSE06 adds to the blank is taken from a blank with eight. No cell was tested for whether bonds still join the silica to the hafnia.", "check_against_measurements": "At this dose the method failed its check. With La, Al and Y, mean shifts from the blank were 0.165 V off, where predicting no shift gives 0.166, though the three came out in the measured order. From the stack with no layer, which wasn't the check's zero, they were 0.05 V off. The measured values were interpolated or scaled from other doses, and the other elements and quantities are unchecked at this one. No measured shift was compared for Ra.", "limits": "There is no silicon channel, gate metal or fixed charge, and the layer was put at the interface by hand. The potentials have no explicit long-range electrostatics. PET-MAD's energies favour large dipoles more than r²SCAN's do, so it probably exaggerates differences between layers. The slab's free faces can set its gap. The melt's height is fixed by an assumed volume for each oxide, which the added thickness mostly repeats.", "note": "This is one small glass. Its step scatters from glass to glass by 0.6 to 1.2 V, depending on the layer, so only the mean of many is a prediction. A state's shares are as the DFT code divides it among the atoms, and another division would give other shares.", "zero_of_the_shifts": "The blank only adds HfO₂ to HfO₂, which should shift nothing, yet its vacuum step lies 0.21 ± 0.05 V from that of the stack with no layer, for an unknown cause. So the zero of these shifts is unsure by about that much, and those from the blank were mostly more negative than the measured ones.", "threshold_shift_of_all_cells_V": {"mean": -0.875, "standard_error": 0.082, "cells": 128, "mean_from_the_stack_with_no_layer": -0.662}, "r2SCAN": {"vacuum_step_hafnia_less_silica_eV": -1.249, "slab_gap_eV": 4.124, "highest_filled_state_shares": {"O": 0.88, "Si": 0.0, "Hf": 0.04, "Ra": 0.08}, "lowest_empty_state_shares": {"O": 0.4, "Si": 0.0, "Hf": 0.59, "Ra": 0.0}, "threshold_shift_V": -0.637, "largest_force_left_eV_per_angstrom": 0.085, "dopants": {"Ra": {"effective_coordination_number": 6.58, "oxygen_bond_angstrom": 2.801, "share_of_its_oxygens_on_Si": 0.27, "share_of_its_oxygens_on_Hf": 0.88}}, "Si_O_Si_bridges": 44, "oxygens_on_one_Si": 8, "O_O_bonds": 0}, "structure_from_the_learned_potentials": {"cell_angstrom": [10.5, 10.5, 29.0], "elements": "O O Si O Si Si Si O O O O Si O O O O O O O Si O Si O Si O Si Si O O Si O Si O O O O O Si O O Si O Si Si O O Si O O O O Si Si O O O Si O Si O O O O O O O O Si O Si Si O Hf O O Hf O Hf O O Hf O Hf O O O O O Hf Hf O O Hf O O O O Hf O O Hf O O O O O O O Hf Hf O O O O Hf O Hf O Hf Hf O O Hf Hf Hf O O Hf O O Hf O Hf O O O O Hf O Hf O O O O O O Ra O Ra O Ra Ra", "tags": "01110001101101101001010101101101101111000100010111111011000110001001110122111111122221211221121121211211112212212122222112221121222221112211212111111111", "positions_angstrom": [[1.367, 3.552, 9.192], [1.381, 4.168, 11.903], [6.867, 4.875, 9.7], [5.063, 4.138, 12.574], [2.68, 0.043, 7.396], [1.785, 3.06, 7.695], [7.221, 2.867, 6.08], [3.651, 8.468, 10.911], [8.856, 9.043, 11.015], [1.906, 1.447, 7.628], [6.608, 9.82, 11.677], [3.707, 8.034, 12.477], [5.672, 4.278, 8.783], [0.575, 9.774, 13.989], [4.364, 6.574, 12.534], [3.459, 10.0, 8.742], [2.508, 0.382, 12.663], [0.466, 3.497, 6.77], [2.461, 7.602, 8.722], [8.56, 1.407, 16.906], [6.526, 1.433, 5.679], [0.842, 8.217, 13.438], [8.234, 2.994, 7.432], [7.755, 10.14, 10.601], [9.153, 5.465, 6.702], [4.714, 5.315, 11.552], [7.355, 1.567, 14.324], [6.089, 9.77, 6.913], [8.265, 1.162, 10.525], [5.614, 10.345, 12.795], [8.081, 5.749, 9.021], [10.426, 9.304, 10.948], [9.751, 0.676, 17.771], [5.876, 3.805, 6.293], [8.512, 5.896, 16.031], [0.658, 8.194, 11.826], [6.012, 5.822, 10.714], [2.264, 3.792, 10.583], [10.291, 7.312, 8.015], [7.688, 7.738, 7.491], [4.943, 3.433, 7.604], [8.59, 1.053, 15.27], [8.811, 6.591, 7.823], [9.366, 3.856, 6.55], [3.839, 0.305, 6.249], [3.442, 4.932, 10.561], [5.399, 0.698, 6.645], [2.96, 2.371, 10.97], [9.604, 3.248, 11.714], [10.419, 4.305, 14.151], [2.448, 7.942, 13.502], [0.243, 3.47, 12.816], [8.217, 2.524, 11.384], [5.242, 8.067, 8.703], [7.393, 3.622, 10.576], [0.553, 1.971, 13.483], [3.756, 8.474, 9.274], [8.5, 3.417, 5.161], [6.584, 8.789, 8.08], [4.896, 1.135, 12.206], [1.217, 7.263, 16.111], [1.533, 9.385, 7.1], [3.312, 3.668, 7.393], [7.314, 9.8, 9.129], [6.392, 0.238, 14.182], [0.505, 9.265, 9.493], [5.182, 1.82, 7.836], [0.928, 0.489, 12.95], [7.717, 1.992, 12.832], [3.405, 1.723, 12.385], [1.046, 8.33, 8.279], [0.155, 0.286, 11.563], [8.44, 9.698, 22.305], [4.942, 0.633, 23.832], [10.254, 7.229, 14.038], [3.243, 0.78, 19.779], [1.324, 0.144, 20.163], [10.408, 5.817, 15.469], [7.137, 0.875, 17.413], [4.905, 9.943, 20.131], [10.004, 1.219, 19.881], [10.187, 5.566, 22.024], [1.435, 4.446, 22.309], [3.19, 0.31, 22.02], [3.188, 5.557, 22.014], [8.039, 1.766, 19.814], [10.19, 0.315, 22.012], [2.949, 5.116, 15.026], [7.294, 4.334, 16.206], [6.69, 7.033, 23.406], [1.438, 0.632, 23.833], [8.481, 4.489, 20.106], [6.761, 0.132, 19.259], [1.435, 3.074, 23.783], [1.522, 5.016, 20.176], [2.618, 7.292, 18.573], [4.935, 3.075, 23.787], [2.9, 6.366, 16.549], [3.187, 3.031, 21.827], [3.123, 10.119, 18.206], [6.856, 3.349, 19.805], [8.437, 5.885, 23.839], [6.621, 2.868, 14.943], [9.806, 6.589, 18.637], [5.792, 5.363, 15.384], [4.947, 4.391, 20.171], [10.188, 8.288, 21.826], [6.689, 8.287, 21.822], [4.365, 8.548, 18.45], [10.189, 7.036, 23.411], [4.939, 5.884, 23.828], [0.165, 2.768, 19.055], [10.19, 3.039, 21.825], [0.758, 4.78, 17.065], [3.19, 7.03, 23.402], [3.189, 8.283, 21.818], [10.19, 1.782, 23.407], [6.691, 0.314, 22.015], [6.69, 1.78, 23.41], [4.438, 3.235, 18.046], [4.223, 2.808, 16.199], [8.44, 0.632, 23.833], [1.439, 9.697, 22.304], [3.189, 1.78, 23.411], [10.477, 4.787, 18.962], [6.402, 4.148, 17.972], [8.438, 8.327, 23.779], [3.392, 5.845, 19.808], [4.938, 8.325, 23.776], [8.441, 3.074, 23.781], [4.938, 4.442, 22.308], [6.69, 5.562, 22.017], [8.439, 4.449, 22.311], [4.882, 7.133, 19.764], [2.814, 2.346, 18.701], [6.338, 8.97, 18.104], [1.441, 8.326, 23.777], [4.94, 9.696, 22.304], [5.388, 1.832, 19.326], [4.491, 3.991, 14.505], [1.441, 5.884, 23.834], [3.229, 2.583, 13.715], [6.684, 3.035, 21.83], [8.451, 9.797, 20.103], [4.724, 9.072, 13.254], [8.746, 3.022, 16.902], [7.513, 7.067, 19.618], [4.323, 7.755, 16.56], [0.484, 8.747, 18.105], [3.528, 5.004, 17.962], [6.602, 8.012, 15.378], [1.449, 2.288, 16.269]]}, "structure_after_r2SCAN": {"cell_angstrom": [10.5, 10.5, 29.0], "elements": "O O Si O Si Si Si O O O O Si O O O O O O O Si O Si O Si O Si Si O O Si O Si O O O O O Si O O Si O Si Si O O Si O O O O Si Si O O O Si O Si O O O O O O O O Si O Si Si O Hf O O Hf O Hf O O Hf O Hf O O O O O Hf Hf O O Hf O O O O Hf O O Hf O O O O O O O Hf Hf O O O O Hf O Hf O Hf Hf O O Hf Hf Hf O O Hf O O Hf O Hf O O O O Hf O Hf O O O O O O Ra O Ra O Ra Ra", "tags": "01110001101101101001010101101101101111000100010111111011000110001001110122111111122221211221121121211211112212212122222112221121222221112211212111111111", "positions_angstrom": [[1.367, 3.552, 9.192], [1.366, 4.191, 11.903], [6.862, 4.879, 9.714], [5.055, 4.161, 12.589], [2.68, 0.043, 7.396], [1.785, 3.06, 7.695], [7.221, 2.867, 6.08], [3.655, 8.497, 10.903], [8.867, 9.099, 11.02], [1.906, 1.447, 7.628], [6.62, 9.89, 11.677], [3.726, 8.063, 12.471], [5.672, 4.278, 8.783], [0.557, 9.816, 13.964], [4.333, 6.585, 12.515], [3.459, 10.0, 8.742], [2.521, 0.431, 12.697], [0.466, 3.497, 6.77], [2.461, 7.602, 8.722], [8.628, 1.547, 16.92], [6.526, 1.433, 5.679], [0.858, 8.26, 13.448], [8.234, 2.994, 7.432], [7.762, 10.187, 10.596], [9.153, 5.465, 6.702], [4.699, 5.32, 11.557], [7.354, 1.582, 14.371], [6.089, 9.77, 6.913], [8.286, 1.211, 10.523], [5.626, 10.384, 12.813], [8.081, 5.749, 9.021], [10.443, 9.34, 10.956], [9.806, 0.817, 17.801], [5.876, 3.805, 6.293], [8.546, 5.978, 16.013], [0.648, 8.217, 11.836], [6.0, 5.832, 10.711], [2.258, 3.803, 10.598], [10.291, 7.312, 8.015], [7.688, 7.738, 7.491], [4.943, 3.433, 7.604], [8.581, 1.052, 15.322], [8.811, 6.591, 7.823], [9.366, 3.856, 6.55], [3.839, 0.305, 6.249], [3.436, 4.941, 10.548], [5.399, 0.698, 6.645], [2.96, 2.396, 11.007], [9.557, 3.33, 11.84], [10.541, 4.374, 14.241], [2.466, 8.015, 13.488], [0.26, 3.529, 12.89], [8.216, 2.55, 11.434], [5.242, 8.067, 8.703], [7.395, 3.638, 10.597], [0.563, 2.011, 13.506], [3.756, 8.474, 9.274], [8.5, 3.417, 5.161], [6.584, 8.789, 8.08], [4.898, 1.172, 12.232], [1.246, 7.406, 16.186], [1.533, 9.385, 7.1], [3.312, 3.668, 7.393], [7.314, 9.8, 9.129], [6.377, 0.26, 14.22], [0.505, 9.265, 9.493], [5.182, 1.82, 7.836], [0.937, 0.538, 12.955], [7.705, 1.956, 12.852], [3.419, 1.777, 12.441], [1.046, 8.33, 8.279], [0.197, 0.329, 11.546], [8.522, 10.038, 22.426], [5.024, 0.974, 23.953], [10.304, 7.257, 14.074], [3.297, 0.959, 19.836], [1.392, 0.353, 20.276], [10.472, 5.913, 15.572], [7.192, 1.184, 17.541], [4.974, 10.197, 20.24], [10.039, 1.364, 19.907], [10.269, 5.906, 22.144], [1.517, 4.787, 22.43], [3.272, 0.65, 22.141], [3.27, 5.897, 22.135], [8.11, 2.023, 19.938], [10.272, 0.655, 22.133], [3.002, 5.249, 15.121], [7.353, 4.408, 16.217], [6.771, 7.373, 23.526], [1.519, 0.972, 23.954], [8.552, 4.76, 20.227], [6.813, 0.383, 19.352], [1.517, 3.414, 23.904], [1.596, 5.264, 20.283], [2.697, 7.454, 18.644], [5.016, 3.416, 23.908], [2.924, 6.513, 16.662], [3.269, 3.372, 21.948], [3.18, 10.278, 18.291], [6.938, 3.61, 19.913], [8.518, 6.226, 23.96], [6.668, 2.905, 14.978], [9.817, 6.692, 18.582], [5.87, 5.417, 15.354], [5.06, 4.663, 20.291], [10.27, 8.629, 21.947], [6.77, 8.627, 21.943], [4.456, 8.73, 18.496], [10.271, 7.376, 23.532], [5.021, 6.224, 23.949], [0.156, 2.95, 19.106], [10.272, 3.379, 21.946], [0.898, 4.949, 17.17], [3.271, 7.371, 23.522], [3.271, 8.623, 21.939], [10.272, 2.122, 23.528], [6.772, 0.654, 22.136], [6.772, 2.12, 23.531], [4.524, 3.402, 18.1], [4.286, 2.96, 16.267], [8.522, 0.972, 23.954], [1.52, 10.037, 22.425], [3.271, 2.12, 23.532], [10.556, 4.968, 19.065], [6.521, 4.281, 18.016], [8.52, 8.668, 23.899], [3.493, 6.05, 19.891], [5.02, 8.665, 23.897], [8.523, 3.414, 23.901], [5.02, 4.783, 22.429], [6.772, 5.902, 22.138], [8.521, 4.789, 22.431], [4.954, 7.376, 19.867], [2.893, 2.518, 18.751], [6.407, 9.221, 18.187], [1.523, 8.666, 23.898], [5.022, 10.037, 22.425], [5.462, 2.074, 19.446], [4.499, 4.1, 14.562], [1.523, 6.225, 23.955], [3.25, 2.64, 13.772], [6.766, 3.375, 21.95], [8.542, 10.085, 20.194], [4.771, 9.073, 13.237], [8.902, 3.146, 16.784], [7.621, 7.337, 19.764], [4.403, 7.854, 16.652], [0.56, 8.893, 18.276], [3.662, 5.179, 18.064], [6.656, 8.045, 15.362], [1.472, 2.474, 16.317]]}, "run_times": ["melt and quench of 2 cells with the learned potential PET-MAD, 64 runs (152 atoms): 1,861 to 4,522 s each on 4 vCPUs (AMD EPYC, Intel Xeon).", "r²SCAN relaxation, 128 runs (152 atoms): 225 to 1,373 s each on 16 vCPUs (AMD EPYC, Intel Xeon).", "HSE06 single point, 4 runs (152 atoms): 377 to 443 s each on 16 vCPUs (AMD EPYC)."]}